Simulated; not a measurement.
{"formula": "ZnSeO4·H2O", "space_group": "C2/c", "property": "dielectric response", "method": {"name": "r²SCAN perturbation theory, at 0 K", "program": "dft"}, "notes": ["Harmonic stretches of bonds to H lie several per cent above the real ones.", "Any group that turns in the real crystal, and would add to the static permittivity, is held here in one orientation.", "The indices and the reflectance, at normal incidence, hold well below the gap and above the vibrations, and the polarisability is by Clausius and Mossotti's relation. A single permittivity is a mean over directions, and the single index and the reflectance follow from the mean electronic permittivity. The principal indices are listed lowest first, and the birefringence is their spread.", "Tensors have x along a and y in the plane of a and b, and a Born tensor is that of the atom at its site's listed position, with a row for each direction of the field. An element's sites are numbered in the structure's order.", "The listed frequencies are harmonic, at Γ and transverse, with each degenerate set given once. Stability away from Γ wasn't calculated.", "The remaining notes are on the crystal's structure and ground state.", "The gap in r²SCAN is typically 20 to 30% too narrow, by our tests."], "structure": {"cell": {"a": 6.997, "b": 8.063, "c": 7.62, "beta": 116.27}, "sites": [["Zn", "4c", 0.25, 0.25, 0], ["H", "8f", 0.081, 0.0485, 0.7025], ["Se", "4e", 0, 0.4149, 0.25], ["O", "4e", 0, 0.8788, 0.25], ["O", "8f", 0.0124, 0.3002, 0.078], ["O", "8f", 0.2158, 0.467, 0.8456]], "relaxed_in": "r²SCAN", "starting_structure": "a calculated one from the Materials Project"}, "values": {"static_permittivity": 7.57, "electronic_permittivity": 2.94, "ionic_permittivity": 4.63, "refractive_index": 1.72, "principal_refractive_indices": [1.671, 1.703, 1.771], "birefringence": 0.1, "reflectance_below_the_gap": 0.069, "electronic_polarisability_Å3_per_formula_unit": 9.04, "static_permittivity_tensor": [[7.8, 0, 0.86], [0, 6.38, 0], [0.86, 0, 8.54]], "electronic_permittivity_tensor": [[3.08, 0, -0.13], [0, 2.9, 0], [-0.13, 0, 2.85]], "born_charges_e": [{"site": "Zn", "mean": 2.51, "tensor": [[2.44, -0.39, 0.11], [-0.42, 2.6, -0.19], [-0.46, -0.11, 2.48]]}, {"site": "H", "mean": 0.69, "tensor": [[1.22, -0.41, -0.18], [-0.27, 0.44, 0.07], [-0.09, 0.01, 0.4]]}, {"site": "Se", "mean": 3.4, "tensor": [[3.51, 0, -0.61], [0, 3.22, 0], [0.16, 0, 3.45]]}, {"site": "O1", "mean": -1.32, "tensor": [[-1.72, 0, -0.01], [0, -0.94, 0], [-0.08, 0, -1.3]]}, {"site": "O2", "mean": -1.45, "tensor": [[-1.55, 0.42, 0.61], [0.41, -1.32, -0.46], [0.48, -0.38, -1.47]]}, {"site": "O3", "mean": -1.53, "tensor": [[-1.78, 0.31, -0.17], [0.27, -1.56, 0.47], [-0.2, 0.46, -1.24]]}], "infrared_active_frequencies_cm-1": [92, 98, 123, 144, 151, 180, 195, 241, 252, 263, 290, 299, 320, 403, 411, 444, 459, 677, 814, 827, 876, 887, 921, 933, 1616, 3286, 3293], "permittivity_that_each_adds": [0.03, 0.66, 0.59, 0.27, 0.1, 0.68, 0.32, 0.02, 0.01, 0.5, 0.08, 0.08, 0.02, 0.15, 0.03, 0.39, 0.06, 0.1, 0.23, 0.08, 0.05, 0.1, 0.0, 0.05, 0.01, 0.05, 0.01], "other_optical_frequencies_cm-1": [54, 104, 107, 156, 203, 228, 243, 252, 296, 312, 393, 424, 450, 452, 672, 816, 823, 862, 895, 947, 956, 1605, 3279, 3290], "highest_polar_longitudinal_frequency_cm-1": 3360}, "ground_state": {"method": "r²SCAN", "program": "dft", "energy_above_hull_meV_per_atom": 0, "magnetic_order": "none"}, "notes_on_the_results": {"notes": ["Of the 4.63 that the ions add to the mean permittivity, 0.68 comes from the vibration at 180 cm⁻¹ (kinetic energy 66% Zn and 31% O), 0.66 from that at 98 cm⁻¹ (60% Zn and 31% O) and 0.59 from that at 123 cm⁻¹ (67% O and 28% Zn). The polar vibrations' mean frequency, weighted by what each adds and taken over inverse squares, is 165 cm⁻¹.", "The lowest optical vibration's kinetic energy is 76% O and 24% Se, and the highest one's 96% H.", "The structure's symmetry forbids piezoelectricity."], "on_the_method": {"known_error": "In our tests against measurements, in r²SCAN, electronic permittivities of main-group and closed-shell compounds were typically 4% too high (65 crystals), and static ones under 20 were 4% off (85, mostly measured at room temperature), but no tested crystal was molecular or hydrogen-bonded."}}, "run_times": {"this_property": ["r²SCAN DFPT Γ-point phonons, permittivity and Born charges with their ground state (18 atoms, 48 k-points, further k-points of its own for the field's response): 28 s on 16 vCPUs (AMD EPYC)."]}}